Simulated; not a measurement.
{"material": "amorphous SiO₂/largely crystalline HfO₂ with an oxide layer of 75% Lu and 25% Ga", "family": "dipole layers between amorphous silica and largely crystalline hafnia", "design": {"dopant": "Ga", "codopant": "Lu", "share": 75}, "added_cations_1e14_per_cm2": {"Ga": 1.81, "Lu": 5.44}, "method": "Learned potentials made this structure. NEP89 quenched the two films, and PET-MAD relaxed them, and then, with every mass set to 25 u, melted the middle of the stack at 5000 K, held it at 3200 K for 4.5 ps, cooled it to 1400 K in 9 ps and then to 100 K, and relaxed it. r²SCAN at 500 eV (PAW, Γ point, dipole correction) then relaxed it for up to 12 steps, towards 0.12 eV/Å. Atoms tagged 0 stayed where the potentials put them, and those tagged 2 moved as one body. The undoped stacks' and crystalline oxides' values were calculated beforehand in the DFT code, with the same PAW files. A threshold shift is the vacuum step of a blank, which is the same stack with a layer of HfO₂, less this stack's.", "check_against_measurements": "This method missed its check: for six elements, differences between mean shifts were 0.32 V off, where 0.25 was allowed and predicting no change gives 0.44. That supports a large change's direction, and not its size. The other quantities are unchecked. No measured shift was compared for Ga. No measured shift was compared for Lu.", "limits": "There is no silicon channel, gate metal or fixed charge, and the layer was put at the interface by hand. The potentials have no explicit long-range electrostatics. PET-MAD's energies favour large dipoles more than r²SCAN's do, so it probably exaggerates differences between layers. The slab's free faces can set its gap. The melt's height is fixed by an assumed volume for each oxide, which the added thickness mostly repeats.", "note": "This is one small glass. Its step scatters from glass to glass by 0.6 to 1.2 V, depending on the layer, so only the mean of many is a prediction. A state's shares are as the DFT code divides it among the atoms, and another division would give other shares.", "zero_of_the_shifts": "The blank only adds HfO₂ to HfO₂, which should shift nothing, yet its vacuum step lies 0.26 ± 0.05 V from that of the stack with no layer, for an unknown cause. So the zero of these shifts is unsure by about that much, and those from the blank were mostly more negative than the measured ones. This layer's mean shift is negative from the blank and positive from the stack with no layer, so the calculation doesn't show which way it moves a threshold.", "threshold_shift_of_all_cells_V": {"mean": -0.138, "standard_error": 0.07, "cells": 128, "mean_from_the_stack_with_no_layer": 0.127}, "r2SCAN": {"vacuum_step_hafnia_less_silica_eV": -2.175, "slab_gap_eV": 3.813, "highest_filled_state_shares": {"O": 0.9, "Si": 0.03, "Hf": 0.0, "Lu": 0.07, "Ga": 0.0}, "lowest_empty_state_shares": {"O": 0.39, "Si": 0.0, "Hf": 0.61, "Lu": 0.0, "Ga": 0.0}, "threshold_shift_V": 0.81, "largest_force_left_eV_per_angstrom": 0.119, "dopants": {"Ga": {"effective_coordination_number": 3.96, "oxygen_bond_angstrom": 1.837, "share_of_its_oxygens_on_Si": 0.38, "share_of_its_oxygens_on_Hf": 0.75}, "Lu": {"effective_coordination_number": 5.04, "oxygen_bond_angstrom": 2.196, "share_of_its_oxygens_on_Si": 0.61, "share_of_its_oxygens_on_Hf": 0.52}}, "Si_O_Si_bridges": 37, "oxygens_on_one_Si": 23, "O_O_bonds": 0}, "structure_from_the_learned_potentials": {"cell_angstrom": [10.5, 10.5, 29.0], "elements": "O O O O O Si Si O Si Si Si Si O O O O O O Si O O O Si O Si Si O Si Si O O O O O O Si O O O O Si O O O O Si Si Si O O O Si Si Si O O O O O O O Si O O O Si O O Si Si O O Hf O O O Hf Hf O O O O Hf O O Hf O O Hf O Hf O O O Hf O O O O O Hf Hf O O O O O O O Hf O O O O O O O Hf Hf Hf Hf O O O O O Hf O O Hf Hf O O Hf Hf O O Hf Hf O Hf Hf O O O O Lu O Lu Lu O O O O Lu Lu Lu O Ga Ga O O O O", "tags": "00011101110100101100001110110011101000110001010010101100001001111000111112211211212111211122221112222112222221121112112221112222221211211211122111111111111111111111", "positions_angstrom": [[0.65, 7.372, 8.736], [7.923, 1.244, 8.965], [8.606, 9.774, 5.952], [6.121, 5.187, 15.369], [3.23, 10.19, 10.785], [7.678, 6.978, 10.129], [7.054, 9.508, 6.394], [4.796, 3.149, 14.447], [8.183, 2.821, 9.317], [5.193, 6.856, 11.765], [3.577, 5.791, 7.327], [4.578, 0.437, 11.302], [9.646, 9.429, 8.259], [1.666, 3.479, 5.4], [8.964, 7.935, 10.251], [0.365, 2.667, 7.498], [0.928, 2.885, 16.811], [1.362, 6.054, 11.057], [6.63, 6.561, 7.13], [2.725, 1.775, 7.021], [2.504, 6.864, 6.727], [7.392, 6.573, 8.574], [0.356, 9.346, 15.288], [1.34, 1.203, 11.61], [0.947, 5.379, 12.482], [6.426, 0.661, 8.702], [5.646, 0.403, 10.081], [6.972, 4.508, 11.427], [10.016, 9.482, 6.691], [9.395, 3.806, 5.627], [9.53, 2.906, 10.118], [8.055, 5.602, 10.922], [4.498, 1.967, 11.851], [0.58, 0.2, 6.508], [0.593, 3.804, 12.382], [1.262, 1.297, 7.511], [8.175, 3.65, 7.94], [7.003, 2.709, 5.701], [6.938, 3.321, 10.316], [6.379, 7.607, 10.891], [0.353, 3.848, 6.351], [1.536, 0.612, 8.94], [5.041, 6.431, 7.418], [9.914, 8.503, 14.288], [3.737, 4.37, 6.581], [6.412, 7.51, 18.773], [5.783, 1.675, 6.01], [3.136, 2.977, 6.016], [0.02, 0.455, 15.378], [4.432, 2.27, 5.283], [0.12, 8.779, 16.759], [7.929, 3.869, 6.353], [2.828, 5.646, 10.394], [1.686, 0.114, 10.477], [6.676, 9.743, 7.967], [6.801, 7.912, 6.225], [5.627, 1.62, 7.644], [6.175, 0.134, 5.568], [5.6, 5.274, 11.744], [0.434, 5.36, 6.968], [0.163, 8.031, 6.274], [10.25, 8.513, 9.467], [0.651, 9.346, 10.53], [3.809, 6.884, 10.913], [6.009, 9.296, 15.141], [0.928, 6.899, 7.181], [2.892, 5.455, 8.758], [7.207, 5.324, 6.243], [4.952, 4.047, 15.806], [9.752, 6.886, 14.472], [3.178, 4.236, 10.999], [8.708, 0.93, 17.982], [10.382, 2.214, 18.323], [1.728, 10.422, 21.704], [10.472, 8.027, 23.714], [6.974, 6.444, 19.975], [6.198, 7.336, 15.476], [3.475, 1.339, 22.188], [6.847, 3.797, 19.664], [10.463, 0.987, 20.061], [6.976, 10.469, 23.659], [1.976, 2.544, 14.564], [10.473, 6.587, 22.191], [10.165, 6.19, 13.075], [6.957, 7.7, 17.245], [8.793, 4.968, 19.482], [5.223, 7.702, 21.901], [4.918, 8.365, 18.884], [1.634, 10.1, 19.512], [3.42, 3.703, 19.521], [5.224, 9.175, 23.289], [8.735, 5.174, 21.705], [3.474, 10.47, 23.661], [8.721, 7.7, 21.903], [1.968, 1.132, 15.866], [2.211, 8.437, 18.558], [7.322, 3.85, 12.882], [6.97, 8.028, 23.717], [5.224, 2.453, 21.897], [6.976, 5.218, 23.66], [5.224, 3.925, 23.288], [1.816, 4.896, 19.682], [3.58, 4.776, 16.266], [10.477, 5.218, 23.664], [3.474, 5.22, 23.662], [3.475, 8.03, 23.715], [8.735, 10.422, 21.705], [1.726, 5.172, 21.705], [10.476, 10.468, 23.662], [0.154, 7.313, 18.069], [1.912, 9.547, 14.849], [8.724, 2.451, 21.902], [3.448, 6.261, 20.033], [9.015, 6.234, 18.055], [8.704, 3.432, 18.021], [1.724, 7.7, 21.904], [9.095, 3.746, 15.08], [3.528, 7.074, 17.838], [3.473, 6.59, 22.19], [6.972, 6.589, 22.191], [1.724, 9.175, 23.29], [8.109, 6.603, 14.605], [4.202, 7.609, 16.035], [1.739, 5.919, 17.883], [5.229, 10.426, 21.704], [10.476, 2.778, 23.712], [8.725, 9.174, 23.29], [6.972, 2.779, 23.714], [1.727, 2.45, 21.901], [1.727, 3.924, 23.289], [8.728, 10.183, 19.615], [3.476, 2.778, 23.714], [7.15, 8.938, 19.495], [5.064, 4.774, 19.656], [6.973, 1.341, 22.189], [0.087, 6.277, 20.059], [0.123, 3.746, 19.614], [8.728, 3.924, 23.289], [5.319, 10.222, 19.607], [6.961, 1.074, 20.048], [6.999, 2.345, 18.238], [10.476, 1.337, 22.188], [5.225, 5.175, 21.703], [3.479, 0.448, 19.95], [5.097, 10.275, 12.705], [5.613, 3.336, 17.163], [6.188, 1.847, 13.33], [3.871, 0.464, 15.623], [1.547, 4.592, 15.578], [3.993, 9.126, 14.21], [6.823, 1.51, 15.452], [2.15, 5.272, 13.591], [5.092, 7.399, 13.306], [8.383, 1.411, 13.129], [8.855, 1.719, 15.104], [9.994, 2.165, 11.912], [2.882, 3.143, 12.686], [5.756, 0.619, 17.889], [5.62, 0.314, 16.104], [7.752, 4.737, 14.493], [5.322, 6.1, 18.19], [10.259, 8.947, 19.394], [1.446, 0.734, 17.913], [0.144, 6.315, 15.698]]}, "structure_after_r2SCAN": {"cell_angstrom": [10.5, 10.5, 29.0], "elements": "O O O O O Si Si O Si Si Si Si O O O O O O Si O O O Si O Si Si O Si Si O O O O O O Si O O O O Si O O O O Si Si Si O O O Si Si Si O O O O O O O Si O O O Si O O Si Si O O Hf O O O Hf Hf O O O O Hf O O Hf O O Hf O Hf O O O Hf O O O O O Hf Hf O O O O O O O Hf O O O O O O O Hf Hf Hf Hf O O O O O Hf O O Hf Hf O O Hf Hf O O Hf Hf O Hf Hf O O O O Lu O Lu Lu O O O O Lu Lu Lu O Ga Ga O O O O", "tags": "00011101110100101100001110110011101000110001010010101100001001111000111112211211212111211122221112222112222221121112112221112222221211211211122111111111111111111111", "positions_angstrom": [[0.65, 7.372, 8.736], [7.923, 1.244, 8.965], [8.606, 9.774, 5.952], [6.438, 4.786, 15.325], [3.206, 10.121, 10.752], [7.76, 6.901, 10.116], [7.054, 9.508, 6.394], [5.045, 2.779, 14.515], [8.22, 2.796, 9.288], [5.328, 6.669, 11.734], [3.577, 5.791, 7.327], [4.603, 0.252, 11.286], [9.646, 9.429, 8.259], [1.666, 3.479, 5.4], [9.003, 7.898, 10.261], [0.365, 2.667, 7.498], [1.419, 2.482, 16.92], [1.538, 6.023, 11.064], [6.63, 6.561, 7.13], [2.725, 1.775, 7.021], [2.504, 6.864, 6.727], [7.392, 6.573, 8.574], [0.42, 9.136, 15.47], [1.357, 1.21, 11.581], [1.104, 5.295, 12.44], [6.426, 0.661, 8.702], [5.663, 0.328, 10.072], [7.126, 4.394, 11.399], [10.016, 9.482, 6.691], [9.395, 3.806, 5.627], [9.554, 2.862, 10.118], [8.172, 5.505, 10.863], [4.56, 1.765, 11.894], [0.58, 0.2, 6.508], [0.657, 3.759, 12.233], [1.262, 1.297, 7.511], [8.175, 3.65, 7.94], [7.003, 2.709, 5.701], [6.964, 3.244, 10.282], [6.49, 7.491, 10.937], [0.353, 3.848, 6.351], [1.536, 0.612, 8.94], [5.041, 6.431, 7.418], [9.998, 8.416, 14.344], [3.737, 4.37, 6.581], [6.584, 6.756, 18.505], [5.783, 1.675, 6.01], [3.136, 2.977, 6.016], [0.176, 0.277, 15.555], [4.432, 2.27, 5.283], [0.018, 8.475, 16.87], [7.929, 3.869, 6.353], [2.949, 5.555, 10.372], [1.68, 0.091, 10.454], [6.676, 9.743, 7.967], [6.801, 7.912, 6.225], [5.627, 1.62, 7.644], [6.175, 0.134, 5.568], [5.747, 5.1, 11.772], [0.434, 5.36, 6.968], [0.163, 8.031, 6.274], [10.253, 8.51, 9.457], [0.63, 9.351, 10.54], [3.973, 6.754, 10.87], [6.229, 8.963, 14.926], [0.928, 6.899, 7.181], [2.892, 5.455, 8.758], [7.207, 5.324, 6.243], [5.221, 3.719, 15.812], [9.908, 6.79, 14.394], [3.295, 4.121, 10.935], [8.871, 0.182, 17.751], [10.608, 1.414, 18.058], [1.932, 9.508, 21.336], [10.677, 7.113, 23.346], [7.207, 5.63, 19.635], [6.353, 7.001, 15.251], [3.68, 0.424, 21.82], [7.146, 3.002, 19.366], [10.664, 0.148, 19.706], [7.181, 9.555, 23.291], [2.022, 2.257, 14.432], [10.678, 5.673, 21.823], [10.375, 6.189, 12.99], [7.149, 7.16, 17.017], [8.992, 4.185, 19.116], [5.428, 6.788, 21.533], [5.067, 7.592, 18.658], [1.832, 9.301, 19.176], [3.611, 2.857, 19.199], [5.429, 8.261, 22.921], [8.94, 4.259, 21.337], [3.679, 9.555, 23.293], [8.926, 6.785, 21.535], [2.262, 0.85, 15.764], [2.336, 7.67, 18.156], [7.592, 3.664, 12.795], [7.175, 7.114, 23.349], [5.429, 1.539, 21.529], [7.18, 4.304, 23.292], [5.429, 3.01, 22.92], [1.989, 4.004, 19.256], [3.821, 4.502, 16.164], [10.682, 4.304, 23.296], [3.679, 4.306, 23.294], [3.68, 7.115, 23.347], [8.94, 9.508, 21.337], [1.931, 4.258, 21.337], [10.681, 9.553, 23.294], [0.305, 6.643, 17.812], [1.991, 9.254, 15.001], [8.929, 1.536, 21.534], [3.614, 5.382, 19.608], [9.19, 5.489, 17.709], [8.945, 2.646, 17.509], [1.928, 6.786, 21.536], [9.587, 3.579, 14.812], [3.714, 6.304, 17.506], [3.678, 5.675, 21.822], [7.177, 5.675, 21.823], [1.929, 8.26, 22.922], [8.302, 6.368, 14.459], [4.392, 7.252, 15.858], [1.83, 5.199, 17.549], [5.434, 9.512, 21.336], [10.681, 1.863, 23.344], [8.93, 8.259, 22.922], [7.177, 1.865, 23.346], [1.932, 1.536, 21.533], [1.932, 3.009, 22.922], [8.94, 9.32, 19.266], [3.681, 1.864, 23.346], [7.307, 8.144, 19.286], [5.283, 3.923, 19.19], [7.178, 0.426, 21.821], [0.271, 5.418, 19.69], [0.222, 2.892, 19.385], [8.932, 3.01, 22.921], [5.507, 9.434, 19.288], [7.183, 0.242, 19.717], [7.223, 1.566, 17.95], [10.68, 0.423, 21.82], [5.43, 4.26, 21.335], [3.662, -0.377, 19.668], [5.111, 9.979, 12.617], [5.697, 2.93, 17.211], [6.289, 1.629, 13.277], [4.111, 0.18, 15.321], [1.551, 4.208, 15.469], [4.054, 8.777, 14.15], [7.075, 1.25, 15.671], [2.263, 5.045, 13.569], [5.21, 7.119, 13.285], [8.452, 1.211, 13.227], [9.074, 1.582, 15.163], [9.95, 2.148, 11.946], [2.8, 2.885, 12.481], [5.774, 0.04, 17.668], [5.823, -0.074, 15.882], [8.089, 4.501, 14.418], [5.576, 5.438, 17.881], [10.495, 8.086, 19.338], [1.763, 0.11, 17.684], [0.32, 6.172, 15.597]]}, "run_times": ["melt and quench of 2 cells with the learned potential PET-MAD, 64 runs (164 atoms): 2,304 to 6,166 s each on 4 vCPUs (AMD EPYC, Intel Xeon).", "r²SCAN relaxation, 128 runs (164 atoms): 111 to 1,505 s each on 16 vCPUs (AMD EPYC, Intel Xeon).", "HSE06 single point, 4 runs (164 atoms): 470 to 1,416 s each on 16 vCPUs (AMD EPYC, Intel Xeon)."]}